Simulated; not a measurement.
{"series": "Ions by the loss of Cp from MCpCl3, in the gas", "what_changes": "the central atom, M", "about": "These values are gathered from the members' own records, and the series may have further members that aren't given here. A pair of members is compared in the methods that have both. The methods disagree on it if two put it in opposite orders, each by more than any stated margin, and it's otherwise too close to tell if one is within that margin. Signs are counted likewise. A percentage is null where the mean size is within the margin. Agreement between methods doesn't show that they're right.", "quantities": [{"quantity": "the threshold at 0 K of dissociative attachment, with the electron on what is lost, in eV", "methods_and_checks": ["A threshold is the least energy that an electron has to bring for the parts at rest, with no barrier or resonance calculated, and a negative one means that the step gives out energy. Single points in PySCF, in a triple-zeta basis with diffuse functions (quadruple zeta for CCSD(T)), on ωB97X-D3(BJ) structures, with a shared spin–orbit shift and, unless the value is vertical, zero-point energy. A member may never have been made. Each ion has the lowest form that any start reached. Other isomers weren't searched for, and may lie lower. Thresholds of attachment aren't checked against measurements."], "members": [{"member": "e⁻ + TiCpCl3 → TiCl3 + Cp⁻", "ωB97M-V": 1.17, "PBE0-D3(BJ)": 1.36, "r²SCAN-D4": 1.52, "B2GP-PLYP-D3(BJ)": 1.68}, {"member": "e⁻ + ZrCpCl3 → ZrCl3 + Cp⁻", "ωB97M-V": 2.44, "PBE0-D3(BJ)": 2.44, "r²SCAN-D4": 2.35, "B2GP-PLYP-D3(BJ)": 2.6}, {"member": "e⁻ + HfCpCl3 → HfCl3 + Cp⁻", "ωB97M-V": 2.77, "PBE0-D3(BJ)": 2.71, "r²SCAN-D4": 2.62, "B2GP-PLYP-D3(BJ)": 2.86}, {"member": "e⁻ + SiCpCl3 → SiCl3 + Cp⁻", "ωB97M-V": 1.46, "PBE0-D3(BJ)": 1.33, "r²SCAN-D4": 1.2, "B2GP-PLYP-D3(BJ)": 1.4, "CCSD(T)": 1.48}, {"member": "e⁻ + GeCpCl3 → GeCl3 + Cp⁻", "ωB97M-V": 0.76, "PBE0-D3(BJ)": 0.74, "r²SCAN-D4": 0.62, "B2GP-PLYP-D3(BJ)": 0.86}, {"member": "e⁻ + SnCpCl3 → SnCl3 + Cp⁻", "ωB97M-V": 0.41, "PBE0-D3(BJ)": 0.4, "r²SCAN-D4": 0.29, "B2GP-PLYP-D3(BJ)": 0.49}], "agreement": {"margin": 0.05, "all methods": {"on_each_member's_sign": {"agree": 6, "disagree": 0}, "on_each_pair's_order": {"agree": 14, "disagree": 1}}, "PBE0-D3(BJ) against ωB97M-V": {"on_each_member's_sign": {"agree": 6, "disagree": 0}, "on_each_pair's_order": {"agree": 14, "disagree": 0, "too_close_to_tell": 1}, "mean_difference": -0.005, "mean_absolute_difference_as_percent_of_the_mean_size": 4.6, "mean_absolute_difference_in_changes_between_members_as_percent_of_their_mean_size": 10.4}, "r²SCAN-D4 against ωB97M-V": {"on_each_member's_sign": {"agree": 6, "disagree": 0}, "on_each_pair's_order": {"agree": 14, "disagree": 1}, "mean_difference": -0.0683, "mean_absolute_difference_as_percent_of_the_mean_size": 12.3, "mean_absolute_difference_in_changes_between_members_as_percent_of_their_mean_size": 19.0}, "B2GP-PLYP-D3(BJ) against ωB97M-V": {"on_each_member's_sign": {"agree": 6, "disagree": 0}, "on_each_pair's_order": {"agree": 14, "disagree": 1}, "mean_difference": 0.147, "mean_absolute_difference_as_percent_of_the_mean_size": 11.1, "mean_absolute_difference_in_changes_between_members_as_percent_of_their_mean_size": 18.1}}}, {"quantity": "the threshold at 0 K of dissociative ionisation, in eV", "methods_and_checks": ["A threshold is the least energy that an electron has to bring for the parts at rest, with no barrier or resonance calculated, and a negative one means that the step gives out energy. Single points in PySCF, in a triple-zeta basis with diffuse functions (quadruple zeta for CCSD(T)), on ωB97X-D3(BJ) structures, with a shared spin–orbit shift and, unless the value is vertical, zero-point energy. A member may never have been made. Each ion has the lowest form that any start reached. Other isomers weren't searched for, and may lie lower. The check that follows covers only the members that are marked as within it. On 16 measured thresholds of dissociative ionisation (of halomethanes, three hydrides and three carbonyls), ωB97M-V is off by a mean of 0.25 eV (2.1%), which passes the limit of 3% that was set beforehand, as do its trends."], "members": [{"member": "e⁻ + TiCpCl3 → TiCl3⁺ + Cp + 2 e⁻", "ωB97M-V": 12.13, "PBE0-D3(BJ)": 12.06, "r²SCAN-D4": 11.88, "B2GP-PLYP-D3(BJ)": 12.28}, {"member": "e⁻ + ZrCpCl3 → ZrCl3⁺ + Cp + 2 e⁻", "ωB97M-V": 12.11, "PBE0-D3(BJ)": 11.99, "r²SCAN-D4": 11.81, "B2GP-PLYP-D3(BJ)": 12.27}, {"member": "e⁻ + HfCpCl3 → HfCl3⁺ + Cp + 2 e⁻", "ωB97M-V": 12.33, "PBE0-D3(BJ)": 12.19, "r²SCAN-D4": 12.09, "B2GP-PLYP-D3(BJ)": 12.45}, {"member": "e⁻ + SiCpCl3 → SiCl3⁺ + Cp + 2 e⁻", "ωB97M-V": 11.0, "PBE0-D3(BJ)": 11.01, "r²SCAN-D4": 10.87, "B2GP-PLYP-D3(BJ)": 11.07, "CCSD(T)": 11.13}, {"member": "e⁻ + GeCpCl3 → GeCl3⁺ + Cp + 2 e⁻", "ωB97M-V": 11.03, "PBE0-D3(BJ)": 11.0, "r²SCAN-D4": 10.91, "B2GP-PLYP-D3(BJ)": 11.16}, {"member": "e⁻ + SnCpCl3 → SnCl3⁺ + Cp + 2 e⁻", "ωB97M-V": 10.87, "PBE0-D3(BJ)": 10.83, "r²SCAN-D4": 10.76, "B2GP-PLYP-D3(BJ)": 11.01}], "agreement": {"margin": 0.05, "all methods": {"on_each_member's_sign": {"agree": 6, "disagree": 0}, "on_each_pair's_order": {"agree": 13, "disagree": 0, "too_close_to_tell": 2}}, "PBE0-D3(BJ) against ωB97M-V": {"on_each_member's_sign": {"agree": 6, "disagree": 0}, "on_each_pair's_order": {"agree": 13, "disagree": 0, "too_close_to_tell": 2}, "mean_difference": -0.065, "mean_absolute_difference_as_percent_of_the_mean_size": 0.6, "mean_absolute_difference_in_changes_between_members_as_percent_of_their_mean_size": 8.9}, "r²SCAN-D4 against ωB97M-V": {"on_each_member's_sign": {"agree": 6, "disagree": 0}, "on_each_pair's_order": {"agree": 13, "disagree": 0, "too_close_to_tell": 2}, "mean_difference": -0.192, "mean_absolute_difference_as_percent_of_the_mean_size": 1.7, "mean_absolute_difference_in_changes_between_members_as_percent_of_their_mean_size": 12.3}, "B2GP-PLYP-D3(BJ) against ωB97M-V": {"on_each_member's_sign": {"agree": 6, "disagree": 0}, "on_each_pair's_order": {"agree": 13, "disagree": 0, "too_close_to_tell": 2}, "mean_difference": 0.128, "mean_absolute_difference_as_percent_of_the_mean_size": 1.1, "mean_absolute_difference_in_changes_between_members_as_percent_of_their_mean_size": 4.7}}}, {"quantity": "the threshold at 0 K of dissociative attachment, with the electron on what remains, in eV", "methods_and_checks": ["A threshold is the least energy that an electron has to bring for the parts at rest, with no barrier or resonance calculated, and a negative one means that the step gives out energy. Single points in PySCF, in a triple-zeta basis with diffuse functions (quadruple zeta for CCSD(T)), on ωB97X-D3(BJ) structures, with a shared spin–orbit shift and, unless the value is vertical, zero-point energy. A member may never have been made. Each ion has the lowest form that any start reached. Other isomers weren't searched for, and may lie lower. Thresholds of attachment aren't checked against measurements."], "members": [{"member": "e⁻ + TiCpCl3 → TiCl3⁻ + Cp", "ωB97M-V": 0.77, "PBE0-D3(BJ)": 1.05, "r²SCAN-D4": 1.37, "B2GP-PLYP-D3(BJ)": 1.52}, {"member": "e⁻ + ZrCpCl3 → ZrCl3⁻ + Cp", "note": "The methods disagree on the spin of ZrCl3⁻: the triplet is lower in PBE0-D3(BJ), by up to 0.02 eV. The relaxed ZrCl3⁻ is taken as the singlet in every method. In the reference determinant of B2GP-PLYP-D3(BJ), ZrCl3⁻ is a mixture of spins (⟨S²⟩ is 0.62, against 0.00 for a pure singlet), which makes B2GP-PLYP-D3(BJ) less sure.", "ωB97M-V": 2.81, "PBE0-D3(BJ)": 2.89, "r²SCAN-D4": 2.75, "B2GP-PLYP-D3(BJ)": 3.14}, {"member": "e⁻ + HfCpCl3 → HfCl3⁻ + Cp", "ωB97M-V": 3.22, "PBE0-D3(BJ)": 3.24, "r²SCAN-D4": 3.21, "B2GP-PLYP-D3(BJ)": 3.36}, {"member": "e⁻ + SiCpCl3 → SiCl3⁻ + Cp", "ωB97M-V": 0.22, "PBE0-D3(BJ)": 0.27, "r²SCAN-D4": 0.2, "B2GP-PLYP-D3(BJ)": 0.39, "CCSD(T)": 0.38}, {"member": "e⁻ + GeCpCl3 → GeCl3⁻ + Cp", "ωB97M-V": -1.34, "PBE0-D3(BJ)": -1.27, "r²SCAN-D4": -1.4, "B2GP-PLYP-D3(BJ)": -1.11}, {"member": "e⁻ + SnCpCl3 → SnCl3⁻ + Cp", "ωB97M-V": -1.89, "PBE0-D3(BJ)": -1.86, "r²SCAN-D4": -1.99, "B2GP-PLYP-D3(BJ)": -1.8}], "agreement": {"margin": 0.05, "all methods": {"on_each_member's_sign": {"agree": 6, "disagree": 0}, "on_each_pair's_order": {"agree": 15, "disagree": 0}}, "PBE0-D3(BJ) against ωB97M-V": {"on_each_member's_sign": {"agree": 6, "disagree": 0}, "on_each_pair's_order": {"agree": 15, "disagree": 0}, "mean_difference": 0.0883, "mean_absolute_difference_as_percent_of_the_mean_size": 5.2, "mean_absolute_difference_in_changes_between_members_as_percent_of_their_mean_size": 3.8}, "r²SCAN-D4 against ωB97M-V": {"on_each_member's_sign": {"agree": 6, "disagree": 0}, "on_each_pair's_order": {"agree": 15, "disagree": 0}, "mean_difference": 0.0583, "mean_absolute_difference_as_percent_of_the_mean_size": 8.3, "mean_absolute_difference_in_changes_between_members_as_percent_of_their_mean_size": 9.6}, "B2GP-PLYP-D3(BJ) against ωB97M-V": {"on_each_member's_sign": {"agree": 6, "disagree": 0}, "on_each_pair's_order": {"agree": 15, "disagree": 0}, "mean_difference": 0.285, "mean_absolute_difference_as_percent_of_the_mean_size": 16.7, "mean_absolute_difference_in_changes_between_members_as_percent_of_their_mean_size": 10.2}}}]}